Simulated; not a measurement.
{"formula": "CaLaIrCu", "space_group": "Amm2", "property": "relaxed structure and formation energy", "method": {"name": "r²SCAN", "program": "our DFT code", "known_error": "On alloys and other crystals with few anions or none in our tests, it missed measured formation enthalpies by 0.05 eV per atom and volumes by 1.5% on average. Its competing phases and elements may have used any of our builds. Put on one zero, their energies agreed within 0.13 meV per atom in nine of ten, but about one magnetic run in fifty ended in another state."}, "notes": ["A learned potential took the relaxation's first steps, and DFT finished it. No distortion of lower symmetry was looked for, except any that an order of spins or orbitals brings, so the crystal may be unstable against one.", "The values with spin–orbit coupling rest on a further run, with no atom moved. All the others leave it out. In our tests on six compounds, our DFT code and VASP differed by 0.01 eV per atom on average in the coupling's effect on the formation energy.", "The hull is built from a list of measured and predicted phases of these elements, in the same method. Most of those were relaxed by a learned potential and then loosely by DFT, which in a few left the potential's cell as it was.", "In our tests the cohesive energies of 22 transition metals missed by 0.4 eV per atom on average, and a compound carries its elements' errors in proportion.", "The states at the Fermi level are averaged over about 0.1 eV.", "The formation energy is relative to fcc Ca, double hcp La, fcc Ir and fcc Cu.", "Our list of phases has no other structure of this formula, so none was compared."], "values": {"formation_energy_eV_per_atom": -0.45, "energy_above_hull_meV_per_atom": 4, "cohesive_energy_eV_per_atom": 4.71, "band_gap_eV": 0.0, "states_at_fermi_level_per_eV_per_atom": 0.52, "unenhanced_sommerfeld_coefficient_mJ_per_K2_per_mol_of_atoms": 1.24, "density_g_per_cm3": 7.67, "volume_Å3_per_atom": 23.52, "magnetic_order": "none", "formation_energy_with_spin_orbit_eV_per_atom": -0.431, "band_gap_with_spin_orbit_eV": 0.0, "states_at_fermi_level_with_spin_orbit_per_eV_per_atom": 0.56, "dimensions_of_bonding": 3, "is_polar": true, "nearest_neighbours_Å": {"Ir–Cu": 2.58, "La–Ir": 2.99, "Ca–Cu": 3.02}, "neighbours": {"Ca": "4 Cu at 3.02 Å, 3 Ir (2 at 3.14 and 1 at 3.20 Å) and 6 La (2 at 3.74 and 4 at 3.81 Å)", "La": "4 Ir at 2.99 Å, 3 Cu (2 at 3.07 and 1 at 3.29 Å) and 6 Ca (2 at 3.74 and 4 at 3.81 Å)", "Ir": "2 Cu at 2.58 Å (106° apart), 4 La at 2.99 Å and 3 Ca (2 at 3.14 and 1 at 3.20 Å)", "Cu": "2 Ir at 2.58 Å (106° apart), 4 Ca at 3.02 Å and 3 La (2 at 3.07 and 1 at 3.29 Å)"}, "lowest_mixture_of_other_formulas": [{"formula": "CaCu", "space_group": "P2_1/m", "share_of_atoms": 0.5, "formation_energy_eV_per_atom": -0.108, "structure_is_from": "the Materials Project"}, {"formula": "LaIr", "space_group": "P6_3/mmc", "share_of_atoms": 0.5, "formation_energy_eV_per_atom": -0.8, "structure_is_from": "Alexandria"}], "energy_above_that_mixture_meV_per_atom": 4}, "structure": {"cell": {"a": 4.123, "b": 4.085, "c": 11.168}, "sites": [["Ca", "2a", 0, 0, 0], ["La", "2b", 0.5, 0, 0.2795], ["Ir", "2a", 0, 0, 0.7135], ["Cu", "2b", 0.5, 0, 0.574]], "relaxed_in": "r²SCAN", "before_relaxation": {"source": "a calculated one from the Open Quantum Materials Database", "space_group": "Amm2", "cell": {"a": 4.154, "b": 4.081, "c": 11.184}, "sites": [["Ca", "2a", 0, 0, 0], ["La", "2b", 0.5, 0, 0.2794], ["Ir", "2a", 0, 0, 0.7163], ["Cu", "2b", 0.5, 0, 0.5727]]}}, "notes_on_the_results": {"notes": ["The relaxed crystal is itself among the listed phases, one from OQMD.", "No lower state came from starting with parallel spins."]}, "run_times": {"relaxation_and_ground_state": ["The learned potential PET-MAD, first guess at the structure, which DFT may not use (4 atoms): 16 s on 4 vCPUs (Intel Xeon).", "Our DFT code, r²SCAN single point, 4 runs (4 atoms): from 8 s (420 k-points, light settings) to 14 s (420 k-points, spin-polarised, light settings) on 4 vCPUs (AMD EPYC), summing to 47 s.", "Our DFT code, r²SCAN relaxation (4 atoms, 400 k-points, 5 steps): 19 s on 4 vCPUs (AMD EPYC).", "Our DFT code, r²SCAN relaxation (4 atoms, 2,304 k-points, 6 steps): 30 s on 16 vCPUs (AMD EPYC).", "Our DFT code, r²SCAN single point with band energies (4 atoms, 480 k-points, bands at 369 k-points): 25 s on 4 vCPUs (AMD EPYC).", "Our DFT code, r²SCAN single point with density of states (4 atoms, 1,890 k-points): 13 s on 16 vCPUs (AMD EPYC).", "Our DFT code, r²SCAN+SOC single point with density of states (4 atoms, 1,890 k-points): 43 s on 16 vCPUs (AMD EPYC).", "Together these used 30 vCPU-minutes."]}}